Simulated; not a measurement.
{"formula": "Ba2Ti4O9F2", "space_group": "C2/m", "property": "point defect", "of": {"defect": "N on O's site", "site": ["O", "4i", 0.3536, 0, 0.4359]}, "method": {"name": "HSE06 supercell at one k-point, with the atoms held where r²SCAN left them after a search in PBEsol, and corrected for its size", "program": "VASP 6.6.1, with our DFT code for the band gap and the permittivities, and pydefect 0.10.1 for the correction"}, "notes": ["Charges from +1 to −1 were calculated, in a supercell of 85 atoms whose images lie 10.4 Å apart. There, at one mean-value k-point, away from Γ, VASP relaxed ten defect structures with PBEsol, and then, with r²SCAN, the best at each charge that the defect held. A relaxation stops, often at its first step in the second functional, once it is predicted to gain under 4 meV more in the first or 8 meV in the second, and that gain is counted. One that runs out of steps may have up to 50 meV left. The size correction (after Kumagai and Oba) uses a static permittivity of 23 to 61 by axis. Of three sites it is on the one that is lowest at a charge of −1, by 0.32 and 0.50 eV in PBEsol. Its other charges were started only there, and on another site its levels may differ. Of the five sites that O has, only three were calculated.", "Only the nearest neighbours are listed, so longer bonds may be left out.", "The remaining notes are on the crystal's structure and ground state.", "The gap in r²SCAN is typically 20 to 30% too narrow, by our tests."], "caution": "Some of these results are doubtful; see the notes after them.", "values": {"host_band_gap_eV": 4.11, "stable_charges": [1, 0, -1], "transition_levels": [{"charges": "+1/0", "above_valence_band_eV": 0.54, "below_conduction_band_eV": 3.57}, {"charges": "0/-1", "above_valence_band_eV": 1.94, "below_conduction_band_eV": 2.17}]}, "structure": {"cell": {"a": 14.779, "b": 3.906, "c": 10.372, "beta": 133.64}, "sites": [["Ba", "4i", 0.4267, 0, 0.1461], ["Ti", "4i", 0.1182, 0, 0.5467], ["Ti", "4i", 0.1665, 0, 0.2333], ["O", "2a", 0, 0, 0], ["O", "4i", 0.0618, 0, 0.6602], ["O", "4i", 0.1194, 0, 0.35], ["O", "4i", 0.3045, 0, 0.7565], ["O", "4i", 0.3536, 0, 0.4359], ["F", "4i", 0.2154, 0, 0.0759]], "relaxed_in": "r²SCAN", "starting_structure": "a guess, made by putting other elements into another crystal's structure, and relaxing or resizing it with learned potentials"}, "ground_state": {"method": "r²SCAN", "program": "our DFT code", "energy_above_hull_meV_per_atom": 2, "magnetic_order": "none"}, "notes_on_the_results": {"notes": ["VASP then ran HSE06 on four of the defect's structures and on the perfect cell, with the atoms held. Those are the states that were stable in r²SCAN or might become so, and the hybrid hasn't tested any other charge. The valence-band top is the perfect cell's highest level, moved by r²SCAN's step from its k-point to the true top, and the gap of 4.1 eV is HSE06's by our DFT code.", "As the Fermi level rises through the gap, the defect's charge goes from +1 to 0, then −1. (+1/0) lies 0.54 eV above the valence-band top and 3.57 eV below the conduction-band bottom. (0/−1) lies 1.94 eV above the valence-band top and 2.17 eV below the conduction-band bottom.", "Counting from the valence-band top, the study from r²SCAN's energies, in the same gap, has (+1/0) at 0.71 eV; (0/−1) at 1.96 eV.", "At a charge of −1, it has 3 Ti at 1.90 to 1.97 Å, where O had 3 Ti at 1.98 to 2.01 Å. At a charge of 0, with one unpaired electron and 67% of the atoms' spin on one N, it has 3 Ti at 2.02 to 2.08 Å, where O had 3 Ti at 1.98 to 2.01 Å. At a charge of +1, it has 3 Ti at 2.06 to 2.14 Å, where O had 3 Ti at 1.98 to 2.01 Å.", "In the study in r²SCAN, the last hole at a charge of +1 is bound hardly more deeply, if at all, than one that traps itself in the perfect crystal, which gains 0.68 eV with its self-interaction avoided. So it may belong or pass to the host, and that charge may not be stable. In such a compound of Ti, HSE06's gap may be too wide as well as too narrow, and the levels' depths err with it."], "on_the_method": {"known_error": "Only two deep acceptors' levels were checked, which were 0.06 and 0.13 eV deeper than measured."}}, "run_times": {"this_property": ["Our DFT code, r²SCAN single point (17 atoms, 48 k-points): 12 s on 4 vCPUs (Intel Xeon).", "Our DFT code, HSE06 single point with band energies (17 atoms, 60 k-points, bands at 6 k-points): 3.1 min on 16 vCPUs (Intel Xeon).", "Our DFT code, r²SCAN single point with band energies (17 atoms, 81 k-points, bands at 4 k-points): 19 s on 4 vCPUs (AMD EPYC).", "Our DFT code, r²SCAN DFPT Γ-point phonons, permittivity and Born charges with their ground state (17 atoms, 48 k-points, further k-points of its own for the field's response): 38 s on 16 vCPUs (Intel Xeon).", "pydefect, finite-size charge corrections, 19 runs: 2 to 4 s each on 4 vCPUs, summing to 56 s.", "Its runs, timed or not, include those on the perfect crystal, and the semilocal search for the defect's structures."]}}